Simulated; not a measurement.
{"formula": "TaNb2Te6", "space_group": "Cm", "property": "relaxed structure and formation energy", "method": {"name": "r²SCAN+rVV10", "program": "dft", "known_error": "On layered crystals in our tests, it missed measured formation enthalpies by 0.08 eV per atom and volumes by 1.9% on average. Its competing phases and elements may have used one too. Put on one zero, their energies agreed within 0.13 meV per atom in nine of ten, but about one magnetic run in fifty ended in another state."}, "notes": ["A learned potential took the relaxation's first steps, and DFT finished it. No distortion of lower symmetry was looked for, except any that an order of spins or orbitals brings, so the crystal may be unstable against one.", "The values with spin–orbit coupling rest on a further run, with no atom moved. All the others leave it out.", "The hull is built from a list of measured and predicted phases of these elements, in the same method. Most of those were relaxed by a learned potential and then loosely by DFT, which in a few left the potential's cell as it was.", "In our tests the cohesive energies of 22 transition metals missed by 0.4 eV per atom on average, and a compound carries its elements' errors in proportion.", "The states at the Fermi level are averaged over about 0.1 eV.", "A label such as Nb1 counts that element's sites, in the structure's order.", "The formation energy is relative to bcc Ta, bcc Nb and trigonal Te."], "caution": "Some of these results are doubtful; see the notes after them.", "values": {"formation_energy_eV_per_atom": -0.511, "energy_above_hull_meV_per_atom": 0, "cohesive_energy_eV_per_atom": 4.61, "band_gap_eV": 0.0, "states_at_fermi_level_per_eV_per_atom": 0.36, "unenhanced_sommerfeld_coefficient_mJ_per_K2_per_mol_of_atoms": 0.85, "density_g_per_cm3": 7.83, "volume_Å3_per_atom": 26.7, "magnetic_order": "none", "formation_energy_with_spin_orbit_eV_per_atom": -0.509, "band_gap_with_spin_orbit_eV": 0.0, "states_at_fermi_level_with_spin_orbit_per_eV_per_atom": 0.36, "dimensions_of_bonding": 2, "is_polar": true, "nearest_neighbours_Å": {"Nb–Te": 2.67, "Ta–Te": 2.67}, "neighbours": {"Ta": "6 Te at 2.67 to 2.91 Å, 2 Nb at 3.35 Å and 2 Ta at 3.68 Å [TaTe₆ octahedron, angles 76 to 110°]", "Nb1": "6 Te at 2.67 to 2.93 Å and 2 Nb at 3.32 Å [NbTe₆ octahedron, angles 75 to 111°]", "Nb2": "6 Te (4 at 2.83, 1 at 2.87 and 1 at 2.89 Å), 2 Nb at 3.32 Å and 2 Ta at 3.35 Å [NbTe₆ octahedron, angles 78 to 103°]", "Te1 and Te4": "3 Nb at 2.67 to 2.87 Å", "Te2 and Te3": "2 Ta at 2.74 to 2.83 Å and 1 Nb at 2.89 to 2.93 Å", "Te5 and Te6": "2 Nb at 2.83 to 2.85 Å and 1 Ta at 2.67 to 2.91 Å"}, "lowest_mixture_of_other_formulas": [{"formula": "NbTe2", "space_group": "C2/m", "share_of_atoms": 0.667, "formation_energy_eV_per_atom": -0.547, "structure_is_from": "the Materials Project"}, {"formula": "TaTe2", "space_group": "C2/m", "share_of_atoms": 0.333, "formation_energy_eV_per_atom": -0.428, "structure_is_from": "the Materials Project"}], "energy_above_that_mixture_meV_per_atom": -4}, "structure": {"cell": {"a": 14.776, "b": 3.679, "c": 9.458, "beta": 110.84}, "sites": [["Ta", "2a", 0, 0, 0], ["Nb", "2a", 0.2773, 0, 0.5802], ["Nb", "2a", 0.6398, 0, 0.2922], ["Te", "2a", 0.2874, 0, 0.3037], ["Te", "2a", 0.3441, 0, 0.9108], ["Te", "2a", 0.6334, 0, 0.9838], ["Te", "2a", 0.6435, 0, 0.5974], ["Te", "2a", 0.9349, 0, 0.6715], ["Te", "2a", 0.9907, 0, 0.2764]], "relaxed_in": "r²SCAN+rVV10", "before_relaxation": {"source": "a guess, made by putting other elements into another crystal's structure, and relaxing or resizing it with learned potentials", "space_group": "Cm", "cell": {"a": 15.403, "b": 3.718, "c": 9.574, "beta": 111.5}, "sites": [["Ta", "2a", 0, 0, 0], ["Nb", "2a", 0.281, 0, 0.5778], ["Nb", "2a", 0.6383, 0, 0.2854], ["Te", "2a", 0.2811, 0, 0.2986], ["Te", "2a", 0.3497, 0, 0.9105], ["Te", "2a", 0.6253, 0, 0.9774], ["Te", "2a", 0.6542, 0, 0.5958], ["Te", "2a", 0.9327, 0, 0.6681], ["Te", "2a", 0.9974, 0, 0.278]]}}, "notes_on_the_results": {"notes": ["Through its 6 Te, Ta shares edges with 2 Ta and 4 Nb. Through its 6 Te, each Nb shares edges with 2 Ta and 4 Nb.", "The strongest bonds, judged by their lengths, form layers, and the shortest contact between those is Te–Te at 3.61 Å.", "Learned potentials relaxed some other structures of this formula and put them higher, and DFT didn't calculate them, so one may still be lower.", "No lower state came from starting with parallel or opposed spins."]}, "run_times": {"relaxation_and_ground_state": ["The learned potential PET-MAD, first guess at the structure, which DFT may not use (9 atoms): 14 s on 4 vCPUs (AMD EPYC).", "r²SCAN+rVV10 single point, 4 runs (9 atoms): from 19 s (144 k-points, light settings) to 25 s (160 k-points, light settings) on 4 vCPUs (AMD EPYC), summing to 90 s.", "r²SCAN+rVV10 single point, 7 runs (spin-polarised, light settings): from 11 s (9 atoms, 144 k-points) to 61 s (18 atoms, 80 k-points) on 16 vCPUs (AMD EPYC), summing to 3.4 min.", "r²SCAN+rVV10 relaxation, 2 runs (9 atoms): 28 s (144 k-points, 10 steps) and 50 s (441 k-points, 7 steps) on 16 vCPUs (AMD EPYC).", "r²SCAN+rVV10 single point with band energies (9 atoms, 225 k-points, bands at 268 k-points): 27 s on 16 vCPUs (AMD EPYC).", "r²SCAN+rVV10 single point with density of states (9 atoms, 96 k-points, 768-point k-mesh for the density of states): 22 s on 16 vCPUs (AMD EPYC).", "r²SCAN+rVV10+SOC single point with density of states (9 atoms, 96 k-points, 768-point k-mesh for the density of states): 66 s on 16 vCPUs (AMD EPYC).", "Together these used 1.9 vCPU-hours."]}}